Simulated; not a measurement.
{"formula": "Ca4AgZn3", "space_group": "R-3m", "property": "Bader charges", "method": {"name": "r²SCAN, with Bader's analysis of the density", "program": "our DFT code", "known_error": "In our tests on over 100 crystals, our DFT code's and VASP's mean charges of an element differed by 0.01 e in the median, and by about 0.3 e at most, in perchlorates, where our DFT code's match a calculation with all the electrons."}, "notes": ["Sites are numbered by element in the order of the structure's list, and are given only where an element's atoms differ by 0.05 e or more.", "A Bader charge is not an oxidation state: in a salt it's usually smaller, and in an alloy it also counts how the atoms share the space.", "Our own script averages the atoms' charges, and gives any maximum of the density on a bond between two like atoms of a non-metal or metalloid to those atoms.", "Electrons between the atoms, as in an electride, count as an atom's unless the density has a maximum there."], "values": {"mean_charges_e": {"Ca": 1.3, "Ag": -1.4, "Zn": -1.27}, "charges_of_unlike_sites_e": {"Zn1": -1.33, "Zn2": -1.23}, "mean_basin_volumes_Å3": {"Ca": 15.3, "Ag": 35.7, "Zn": 33.1}}, "structure": {"cell": {"a": 5.174, "c": 25.398}, "sites": [["Ca", "6c", 0, 0, 0.1255], ["Ca", "6c", 0, 0, 0.3756], ["Ag", "3a", 0, 0, 0], ["Zn", "3b", 0, 0, 0.5], ["Zn", "6c", 0, 0, 0.2484]], "relaxed_in": "r²SCAN", "starting_structure": "a calculated one from the Alexandria database"}, "ground_state": {"method": "r²SCAN", "program": "our DFT code", "energy_above_hull_meV_per_atom": 33, "magnetic_order": "none"}, "notes_on_the_results": {"notes": ["The remaining notes are on the crystal's structure and ground state.", "Another structure of this formula, one from Alexandria in space group Pmm2, lies 25 meV per atom below the crystal."]}, "run_times": {"this_property": ["Our DFT code, r²SCAN single point with Bader charges (8 atoms, 500 k-points): 19 s on 4 vCPUs (Intel Xeon)."]}}